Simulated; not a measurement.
{"formula": "Y3Ga5SnO14", "space_group": "P321", "property": "second-order optical susceptibility", "method": {"name": "r²SCAN perturbation theory to third order, for the electrons at low frequency with the ions held", "program": "The DFT code, with our own scripts for the figures over directions", "known_error": "In our tests on 17 crystals with gaps over 1.5 eV in r²SCAN, a main entry was typically 15% from the one measured with infrared light and at worst 3 times it, in NaNO₂, and small entries were far rougher."}, "notes": ["The response has local fields but no excitons, and keeps r²SCAN's own gap, which is about 4.0 eV on its k-mesh, though a mesh can miss the band edges.", "d is half of χ⁽²⁾, in Voigt's notation with x along a and z along c. Symmetry, and Kleinman's at low frequency, gives the entries that aren't listed, and all change sign in the inverted crystal.", "A powder's d is Kurtz and Perry's root mean square over orientations, which ignores phase matching. The largest d is a size, without its sign.", "Miller's ratio is the powder's d over the cube of the mean linear susceptibility.", "The values leave out spin–orbit coupling.", "The remaining notes are on the crystal's structure and ground state.", "The gap in r²SCAN is typically 20 to 30% too narrow, by our tests."], "caution": "Some of these results are doubtful; see the notes after them.", "structure": {"cell": {"a": 7.997, "c": 5.099}, "sites": [["Y", "3e", 0.4266, 0, 0], ["Ga", "2d", "1/3", "2/3", 0.4647], ["Ga", "3f", 0.7554, 0, 0.5], ["Sn", "1a", 0, 0, 0], ["O", "2d", "1/3", "2/3", 0.8188], ["O", "6g", 0.0721, 0.2303, 0.7535], ["O", "6g", 0.1334, 0.6714, 0.2889]], "relaxed_in": "r²SCAN", "starting_structure": "a guess, made by putting other elements into another crystal's structure, and relaxing or resizing it with learned potentials"}, "values": {"powder_d_pm_per_V": 1.62, "largest_d_with_pump_and_harmonic_polarised_alike_pm_per_V": 2.34, "light_polarised_for_that_d": "along a", "d_pm_per_V": {"d11": -2.34}, "refractive_indices_for_light_polarised": {"across c": 1.917, "along c": 1.96}, "miller_ratio_pm_per_V": 0.079}, "ground_state": {"method": "r²SCAN", "program": "dft", "energy_above_hull_meV_per_atom": 64, "magnetic_order": "none"}, "notes_on_the_results": {"notes": ["A vibration at Γ is imaginary, at 60i cm⁻¹, so in r²SCAN the crystal would distort, unless zero-point motion or heat holds it. The values are for the structure as it stands."]}, "run_times": {"this_property": ["r²SCAN DFPT Raman tensors and χ⁽²⁾ with their ground state (23 atoms, 12 k-points, 45-point k-mesh for the density and further k-points of its own for the field's response): 3.3 min on 16 vCPUs (Intel Xeon)."]}}